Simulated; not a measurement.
{"formula": "BaSO4", "space_group": "Pnma", "property": "point defect", "of": {"defect": "interstitial H"}, "method": {"name": "HSE06 supercell at one k-point, with the atoms held where r²SCAN left them after a search in PBEsol, and corrected for its size", "program": "VASP 6.6.1, with our DFT code for the band gap and the permittivities, and pydefect 0.10.1 for the correction", "known_error": "Hydrogen's levels were 0.09 eV from measured ones on average in eight semiconductors, though in wide gaps it came out deep where a shallow state is also seen."}, "notes": ["Charges from +1 to −1 were calculated, in a supercell of 96 atoms whose images lie 11.4 Å apart. There, at one mean-value k-point, away from Γ, VASP relaxed eleven defect structures with PBEsol, and then, with r²SCAN, the best at each charge that the defect held. A relaxation stops, often at its first step in the second functional, once it is predicted to gain under 4 meV more in the first or 8 meV in the second, and that gain is counted. One that runs out of steps may have up to 50 meV left. The size correction (after Kumagai and Oba) uses a static permittivity of 8.5 to 16.0 by axis.", "Only its likeliest places were calculated, so a lower one may have been missed. Only the nearest neighbours are listed, so longer bonds may be left out.", "The remaining notes are on the crystal's structure and ground state.", "The gap in r²SCAN is typically 20 to 30% too narrow, by our tests."], "caution": "Some of these results are doubtful; see the notes after them.", "values": {"host_band_gap_eV": 8.12, "stable_charges": [1, -1], "transition_levels": [{"charges": "+1/-1", "above_valence_band_eV": 4.34, "below_conduction_band_eV": 3.77}]}, "structure": {"cell": {"a": 8.905, "b": 5.454, "c": 7.177}, "sites": [["Ba", "4c", 0.1845, 0.25, 0.1578], ["S", "4c", 0.0635, 0.25, 0.6906], ["O", "4c", 0.1851, 0.25, 0.5502], ["O", "4c", 0.4135, 0.25, 0.8941], ["O", "8d", 0.0807, 0.0291, 0.8115]], "relaxed_in": "r²SCAN", "starting_structure": "a measured one from the Crystallography Open Database"}, "ground_state": {"method": "r²SCAN", "program": "our DFT code", "energy_above_hull_meV_per_atom": 0, "magnetic_order": "none"}, "notes_on_the_results": {"notes": ["VASP then ran HSE06 on four of the defect's structures and on the perfect cell, with the atoms held. Those are the states that were stable in r²SCAN or might become so, and the hybrid hasn't tested any other charge. The valence-band top is the perfect cell's highest level, moved by r²SCAN's step from its k-point to the true top, and the gap of 8.1 eV is HSE06's by our DFT code.", "As the Fermi level rises through the gap, the defect's charge goes from +1 to −1. (+1/−1) lies 4.34 eV above the valence-band top and 3.77 eV below the conduction-band bottom. It takes more than one electron at once (negative U), and there the charge 0 lies 1.16 eV higher.", "Counting from the valence-band top, the study from r²SCAN's energies, in the same gap, has (+1/−1) at 4.21 eV.", "At a charge of +1, it has 2 O at 1.11 to 1.34 Å. At a charge of −1, it has 1 O at 0.97 Å, and 2 O atoms have moved 0.8 to 0.9 Å away from it.", "In r²SCAN the lowest state at a charge of −1 came from the proton's own structure, and lies 0.93 eV below the best from the other starting structures.", "HSE06 often makes so wide a gap too narrow, by a few tenths of an eV or, in the widest, by over 2 eV, so levels may lie further from one edge or both than is given, and one just inside the true gap may be missed.", "The remaining notes are on the crystal's structure and ground state.", "Learned potentials relaxed some other structures of this formula and put them higher, and DFT didn't calculate them, so one may still be lower."]}, "run_times": {"this_property": ["Our DFT code, r²SCAN single point (24 atoms, 36 k-points): 12 s on 4 vCPUs (AMD EPYC).", "Our DFT code, HSE06 single point with band energies (24 atoms, 16 k-points, bands at 2 k-points): 74 s on 16 vCPUs (AMD EPYC).", "Our DFT code, r²SCAN single point with band energies (24 atoms, 64 k-points, bands at 4 k-points): 21 s on 4 vCPUs (AMD EPYC).", "Our DFT code, r²SCAN DFPT Γ-point phonons, permittivity and Born charges with their ground state (24 atoms, 36 k-points, further k-points of its own for the field's response): 50 s on 16 vCPUs (AMD EPYC).", "pydefect, finite-size charge corrections, 15 runs: 2 to 3 s each on 4 vCPUs, summing to 31 s.", "Its runs, timed or not, include those on the perfect crystal, and the semilocal search for the defect's structures."]}}